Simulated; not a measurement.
{"material": "amorphous Al₆₁Si₁₆P₁₂B₁₁ oxide", "family": "silicate glasses and oxynitrides", "design": {"base": "Al", "second": "B", "second_percent": 11, "third": "Si", "third_percent": 16, "fourth": "P", "fourth_percent": 12, "nitrogen": 0}, "nominal_atomic_percent": {"Al": 22.59, "B": 4.07, "O": 62.96, "P": 4.44, "Si": 5.93}, "method": "One cell of this glass, which learned potentials quenched from the melt and DFT then relaxed. One cell's values scatter about the glass's. Springs kept the hot anions from pairing. So fast a quench leaves more disorder than a real glass has, and the composition may really crystallise or unmix. VASP then calculated the cells in r²SCAN+rVV10 at one k-point, without spin. A cell counts as relaxed if no force is over 0.15 eV/Å. A learned potential proposes how the ions follow a strain or a field, and directions in which it slides are pinned. That can leave one cell's modulus a fifth too high. The moduli are Voigt's averages, an upper bound. Neighbours are counted within 1.32 times the cation's usual distance to its three nearest anions, and their means are over the cations. The mean bond length averages each kind of bond's median. The formation energy is from the elements' crystals and molecules, whose runs had their own cutoff and k-meshes, with no correction. The electrons' responses are plain r²SCAN's. The spectrum is of independent electrons on a finer mesh, with the empty bands raised by HSE06's shift. Tauc's line is fitted where α is 30,000 to 200,000 per cm, and no gap is given where it ends well below the cells' lowest transitions. The index is at 633 nm, from ε∞ in a finite field, with that spectrum's dispersion.", "check_against_measurements": {"summary": "Against measurements on dense films and bulk glasses of oxides and oxynitrides, this method's mean error, and its root-mean-square error in a change, were: density 1% low and 5% (45 cases); Young's modulus 18% low and 21% (29 cases); index 1% high and 3% (34 cases); dielectric constant κ 3% low and 37% (76 cases); Tauc gap 13% low and 23% (31 cases, and 1 with no value). Over amorphous materials of all sorts, they were 1% high and 2% for 50 bond lengths, and 1% high and 13% for 53 coordination numbers. No formation energy or thermal conductivity was compared.", "properties": {"density": {"bar": "met", "least_change_taken_as_resolved": "12%"}, "Young's modulus": {"bar": "missed, with an error in a change of 21% (23% among films), against a bar of 11% and 64% for predicting no change", "least_change_taken_as_resolved": "26%"}, "refractive index": {"bar": "missed, with an error in a change of 4.1% among films, against a bar of 3.5% and 19% for predicting no change", "least_change_taken_as_resolved": "7%"}, "dielectric constant κ": {"bar": "missed, with an error in a change of 37% (45% among films), against a bar of 15% and 90% for predicting no change", "least_change_taken_as_resolved": "45%"}, "Tauc gap": {"bar": "missed, with an error in a change of 23%, against a bar of 9% and 39% for predicting no change", "least_change_taken_as_resolved": "26%"}, "mean bond length": {"bar": "missed, with an error in a change of 2.7% among films, against a bar of 2% and 22% for predicting no change", "least_change_taken_as_resolved": "4%"}, "mean coordination number": {"bar": "missed, with an error in a change of 13% (15% among films), against a bar of 10% and 69% for predicting no change", "least_change_taken_as_resolved": "17%"}}}, "atoms_in_the_cell": {"Al": 22, "B": 4, "O": 61, "P": 4, "Si": 6}, "density_g_per_cm3": 2.708, "youngs_modulus_gpa": 94.286, "mean_coordination": 4.139, "mean_bond_length_angstrom": 1.707, "formation_energy_ev_per_atom": -2.987, "bulk_modulus_gpa": 64.106, "shear_modulus_gpa": 37.568, "failures": [], "structure_from_the_learned_potential": {"cubic_cell_side_angstrom": 10.547, "positions_angstrom": {"Al": [[3.205, 1.829, 9.427], [9.441, 10.468, 9.759], [6.449, 8.943, 10.012], [2.467, 9.175, 5.308], [0.071, 0.244, 6.771], [4.461, 5.238, 4.717], [5.546, 0.06, 1.853], [8.271, 2.56, 0.514], [5.678, 3.513, 9.867], [9.342, 7.861, 1.148], [10.313, 7.76, 6.27], [4.394, 2.654, 3.333], [2.49, 7.585, 7.86], [5.06, 3.067, 7.2], [7.827, 4.462, 5.738], [3.073, 4.152, 0.689], [1.273, 1.497, 4.592], [2.813, 4.4, 7.261], [10.503, 5.127, 1.059], [6.763, 0.722, 8.956], [7.955, 9.464, 7.187], [6.823, 1.612, 5.905]], "B": [[4.767, 5.85, 8.167], [4.068, 0.841, 5.301], [7.159, 1.784, 3.089], [4.22, 9.817, 8.419]], "O": [[7.482, 0.607, 7.138], [1.673, 1.981, 10.28], [9.902, 3.463, 0.548], [2.762, 5.301, 4.165], [6.692, 3.311, 6.368], [8.01, 1.977, 2.115], [3.621, 8.822, 7.716], [1.467, 9.807, 1.45], [7.075, 3.751, 0.209], [3.49, 0.22, 9.02], [7.688, 7.351, 3.639], [0.207, 1.977, 6.149], [3.972, 10.086, 5.403], [5.602, 9.818, 8.525], [9.25, 4.12, 6.541], [1.235, 4.475, 6.697], [1.189, 3.256, 4.128], [7.285, 6.04, 6.222], [3.296, 2.889, 7.991], [5.467, 7.032, 2.273], [9.772, 7.257, 7.873], [9.441, 6.324, 2.302], [7.577, 8.061, 1.017], [6.391, 9.488, 2.88], [9.833, 6.865, 4.802], [7.516, 1.593, 4.364], [4.125, 2.918, 0.021], [4.094, 5.501, 0.618], [8.278, 1.356, 9.755], [5.238, 4.072, 3.756], [3.129, 7.82, 1.329], [6.809, 8.453, 6.295], [5.112, 6.819, 5.261], [10.51, 0.175, 8.441], [5.556, 6.895, 7.74], [5.715, 1.621, 2.74], [9.854, 9.086, 2.384], [1.477, 7.409, 9.205], [3.87, 10.306, 2.036], [0.023, 3.152, 8.56], [9.957, 6.417, 10.538], [1.056, 5.084, 2.43], [5.294, 4.682, 8.572], [2.38, 8.679, 3.666], [5.768, 2.18, 8.658], [9.952, 8.736, 10.232], [6.23, 10.539, 0.252], [1.379, 10.531, 5.601], [3.26, 1.652, 4.424], [5.248, 7.713, 10.284], [3.378, 5.98, 8.004], [4.196, 4.334, 6.197], [1.575, 7.906, 6.325], [1.458, 4.496, 10.516], [7.913, 9.457, 8.999], [5.023, 1.571, 6.0], [9.991, 0.525, 0.862], [9.518, 9.387, 6.303], [0.419, 0.74, 3.19], [8.357, 4.938, 4.069], [2.955, 3.486, 2.4]], "P": [[8.856, 6.336, 3.758], [1.942, 4.309, 3.367], [0.13, 10.348, 2.014], [6.194, 7.076, 6.325]], "Si": [[6.738, 8.013, 2.458], [0.036, 3.434, 6.956], [4.477, 7.013, 0.956], [10.45, 7.452, 9.318], [0.613, 3.122, 10.031], [2.782, 9.146, 2.191]]}}, "structure_relaxed_by_dft": {"cubic_cell_side_angstrom": 10.532, "positions_angstrom": {"Al": [[3.192, 1.82, 9.42], [9.441, 10.464, 9.746], [6.45, 8.923, 9.99], [2.492, 9.143, 5.303], [0.094, 0.236, 6.754], [4.452, 5.237, 4.721], [5.532, 0.072, 1.832], [8.26, 2.557, 0.516], [5.669, 3.509, 9.865], [9.326, 7.855, 1.152], [10.303, 7.74, 6.255], [4.393, 2.661, 3.325], [2.485, 7.575, 7.844], [5.039, 3.066, 7.202], [7.795, 4.447, 5.712], [3.069, 4.136, 0.685], [1.301, 1.488, 4.584], [2.797, 4.404, 7.267], [10.479, 5.126, 1.067], [6.754, 0.722, 8.949], [7.953, 9.458, 7.173], [6.806, 1.619, 5.915]], "B": [[4.764, 5.851, 8.177], [4.075, 0.826, 5.291], [7.145, 1.786, 3.079], [4.217, 9.803, 8.388]], "O": [[7.48, 0.613, 7.137], [1.665, 1.977, 10.282], [9.878, 3.464, 0.546], [2.76, 5.304, 4.151], [6.659, 3.314, 6.369], [8.013, 1.965, 2.114], [3.607, 8.818, 7.666], [1.454, 9.785, 1.44], [7.064, 3.748, 0.223], [3.487, 0.221, 8.995], [7.672, 7.343, 3.629], [0.242, 1.964, 6.149], [4.0, 10.052, 5.358], [5.6, 9.8, 8.503], [9.214, 4.052, 6.496], [1.22, 4.486, 6.693], [1.209, 3.247, 4.141], [7.27, 6.028, 6.204], [3.273, 2.89, 7.993], [5.449, 7.027, 2.271], [9.763, 7.239, 7.86], [9.425, 6.322, 2.3], [7.56, 8.058, 1.012], [6.371, 9.491, 2.873], [9.804, 6.847, 4.799], [7.472, 1.597, 4.365], [4.121, 2.896, 0.029], [4.094, 5.483, 0.607], [8.272, 1.357, 9.739], [5.243, 4.073, 3.765], [3.108, 7.791, 1.316], [6.814, 8.438, 6.29], [5.097, 6.819, 5.27], [10.512, 0.161, 8.424], [5.564, 6.886, 7.737], [5.702, 1.632, 2.709], [9.832, 9.08, 2.388], [1.485, 7.429, 9.201], [3.861, 10.283, 1.997], [0.018, 3.156, 8.549], [9.952, 6.417, 10.527], [1.028, 5.059, 2.445], [5.279, 4.675, 8.578], [2.375, 8.667, 3.655], [5.758, 2.179, 8.654], [9.932, 8.734, 10.224], [6.229, 10.528, 0.239], [1.41, 10.506, 5.6], [3.269, 1.647, 4.411], [5.236, 7.707, 10.263], [3.372, 5.983, 8.007], [4.175, 4.335, 6.199], [1.575, 7.874, 6.306], [1.455, 4.497, 10.505], [7.91, 9.439, 8.981], [5.007, 1.559, 6.022], [9.978, 0.532, 0.867], [9.516, 9.372, 6.286], [0.433, 0.733, 3.188], [8.329, 4.933, 4.053], [2.954, 3.493, 2.399]], "P": [[8.834, 6.326, 3.75], [1.938, 4.305, 3.369], [0.13, 10.335, 2.014], [6.189, 7.069, 6.323]], "Si": [[6.72, 8.012, 2.453], [0.033, 3.422, 6.939], [4.465, 6.998, 0.947], [10.44, 7.455, 9.309], [0.606, 3.121, 10.022], [2.772, 9.125, 2.175]]}}, "run_times": ["melt and quench on the learned potential PET-MAD-S 1.6 (with VASP's single points, to correct its pressure), 6 runs (97 to 103 atoms): 5,114 to 8,011 s each on 4 vCPUs (AMD EPYC).", "r²SCAN+rVV10 relaxation in VASP, 6 runs (97 to 103 atoms): 215 to 343 s each on 16 vCPUs (AMD EPYC, Intel Xeon).", "r²SCAN response to a field in VASP, 4 runs (97 to 103 atoms): 477 to 992 s each on 16 vCPUs (AMD EPYC, Intel Xeon).", "r²SCAN+rVV10 force constants in VASP, 4 runs (97 to 103 atoms): 391 to 649 s each on 16 vCPUs (AMD EPYC, Intel Xeon).", "r²SCAN+rVV10 elastic constants in VASP, 6 runs (97 to 103 atoms): 513 to 991 s each on 16 vCPUs (AMD EPYC, Intel Xeon).", "HSE06 levels in VASP, 4 runs (97 to 103 atoms): 84 to 226 s each on 16 vCPUs (AMD EPYC, Intel Xeon).", "r²SCAN optical spectrum in VASP, 4 runs (97 to 103 atoms): 383 to 604 s each on 16 vCPUs (AMD EPYC, Intel Xeon)."]}